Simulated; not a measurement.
{"formula": "Pt5ZnAs", "space_group": "P4/mmm", "property": "surface energy and work function", "of": {"face": "(1 0 1)", "terminations": ["Pt, with Pt at 0.18 Å and ZnAs at 0.95 Å beneath it as cut", "Pt, with Pt at 0.77 Å and Pt at 0.95 Å beneath it as cut"]}, "method": {"name": "r²SCAN on a slab", "program": "dft", "known_error": "In our r²SCAN tests, work functions were 0.2 eV too low on average and up to 0.7 (37 faces of 16 crystals), and five elements' mean surface energies within 21% of measurement; compounds' are untested."}, "notes": ["The surface stress is rough: in our test on one face of a metal, it went from 0.8 to 1.9 N/m with the mesh and the thickness.", "The cut breaks 28.2 Pt–Pt (2.77 to 3.19 Å), 12.5 Pt–Zn (2.77 to 2.78 Å) and 6.3 Pt–As (2.53 Å) bonds per nm², for the two new faces together.", "The slab's two sides differ, so its energy and stress are their means, and any pair of numbers is in the order of the terminations.", "The slab is bare and stoichiometric. A learned potential (PET-OMat) chose its cut and starting positions, from which r²SCAN relaxed it, with its middle held. A reconstruction may have been missed, and no other thickness was tried.", "The values leave out spin–orbit coupling."], "structure": {"cell": {"a": 3.922, "c": 7.13}, "sites": [["Pt", "1a", 0, 0, 0], ["Pt", "4i", 0, 0.5, 0.2761], ["Zn", "1c", 0.5, 0.5, 0], ["As", "1b", 0, 0, 0.5]], "relaxed_in": "r²SCAN", "starting_structure": "a calculated one from the Materials Project", "slab": {"atoms": 28, "thickness_A": 13.7, "surface_cell": {"a": 3.92, "b": 8.14, "gamma": 90.0}}}, "values": {"mean_surface_energy_J_per_m2": 1.72, "work_function_eV": [5.02, 4.93], "mean_tensile_surface_stress_averaged_over_directions_N_per_m": 1.2, "outer_atoms_move_out_from_slab_middle_A": [{"Pt": -0.21}, {"Pt": -0.25}]}, "ground_state": {"method": "r²SCAN", "program": "dft", "energy_above_hull_meV_per_atom": 0, "magnetic_order": "none"}, "notes_on_the_results": {"notes": ["Another cut of this face gives 1.68 J/m²."]}, "run_times": {"this_property": ["The learned potential PET-OMat, first guess at the structure, which DFT may not use (7 atoms): 9 s on 4 vCPUs (AMD EPYC).", "The learned potential PET-OMat, screening and relaxations of candidate slabs, 3 runs (at most 112 atoms): from 46 s (1 face) to 2.8 min (13 faces) on 16 vCPUs, summing to 4.7 min.", "r²SCAN relaxation in a fixed cell, 5 runs (cell with vacuum): from 26 s (28 atoms, 49 k-points, 5 steps) to 3.0 min (56 atoms, 30 k-points, 7 steps) on 16 vCPUs, summing to 10 min.", "r²SCAN single point, 8 runs: from 18 s (14 atoms, 10×10×10 k-mesh) to 2.0 min (56 atoms, 56 k-points, cell with vacuum) on 16 vCPUs (AMD EPYC), summing to 8.0 min.", "r²SCAN single point, 2 runs (7 atoms): 28 s (1,904 k-points) and 39 s (1,862 k-points) on 4 vCPUs (AMD EPYC).", "Together these used 6.2 vCPU-hours.", "These runs were for 5 cuts of its faces together."]}}